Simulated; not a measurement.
{"formula": "Ba8IrPt3", "space_group": "R-3m", "property": "Bader charges", "method": {"name": "r²SCAN+rVV10, with Bader's analysis of the density", "program": "our DFT code", "known_error": "In our tests on over 100 crystals, our DFT code's and VASP's mean charges of an element differed by 0.01 e in the median, and by about 0.3 e at most, in perchlorates, where our DFT code's match a calculation with all the electrons."}, "notes": ["A Bader charge is not an oxidation state: in a salt it's usually smaller, and in an alloy it also counts how the atoms share the space.", "Our own script averages the atoms' charges, and gives any maximum of the density on a bond between two like atoms of a non-metal or metalloid to those atoms.", "Electrons between the atoms, as in an electride, count as an atom's unless the density has a maximum there.", "The values leave out spin–orbit coupling."], "structure": {"cell": {"a": 9.096, "c": 21.957}, "sites": [["Ba", "6c", 0, 0, 0.2589], ["Ba", "18h", 0.1622, 0.8378, 0.0748], ["Ir", "3a", 0, 0, 0], ["Pt", "9e", 0.5, 0, 0]], "relaxed_in": "r²SCAN+rVV10", "starting_structure": "a calculated one from the Alexandria database"}, "values": {"mean_charges_e": {"Ba": 0.88, "Ir": -1.95, "Pt": -1.7}, "mean_basin_volumes_Å3": {"Ba": 43.9, "Ir": 42.9, "Pt": 43.5}}, "ground_state": {"method": "r²SCAN+rVV10", "program": "our DFT code", "energy_above_hull_meV_per_atom": 21, "magnetic_order": "none"}, "run_times": {"this_property": ["Our DFT code, r²SCAN+rVV10 single point with Bader charges (12 atoms, 6×6×6 k-mesh): 23 s on 16 vCPUs (AMD EPYC)."]}}